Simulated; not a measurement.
{"material": "amorphous SiO₂/largely crystalline HfO₂ with an oxide layer of 75% Tb and 25% Mg", "family": "dipole layers between amorphous silica and largely crystalline hafnia", "design": {"dopant": "Tb", "codopant": "Mg", "share": 25}, "added_cations_1e14_per_cm2": {"Mg": 1.81, "Tb": 5.44}, "method": "Learned potentials made this structure. NEP89 quenched the two films, and PET-MAD relaxed them, and then, with every mass set to 25 u, melted the middle of the stack at 5000 K, held it at 3200 K for 4.5 ps, cooled it to 1400 K in 9 ps and then to 100 K, and relaxed it. r²SCAN in our DFT code at 500 eV (PAW, Γ point, dipole correction) then relaxed it for up to 12 steps, towards 0.12 eV/Å. Atoms tagged 0 stayed where the potentials put them, and those tagged 2 moved as one body. The undoped stacks' and crystalline oxides' values were calculated beforehand in our DFT code, with the same PAW files. A threshold shift is the vacuum step of a blank, which is the same stack with a layer of HfO₂, less this stack's. The learned potential is poor for open 4f shells, so it melted Y in place of Tb, and only the DFT relaxation tells the two apart. There Tb is trivalent, with its 4f electrons held in the core, so their levels are left out of the gap.", "check_against_measurements": "This method missed its check: for six elements, differences between mean shifts were 0.32 V off, where 0.25 was allowed and predicting no change gives 0.44. That supports a large change's direction, and not its size. The other quantities are unchecked. No measured shift was compared for Tb.", "limits": "There is no silicon channel, gate metal or fixed charge, and the layer was put at the interface by hand. The potentials have no explicit long-range electrostatics. PET-MAD's energies favour large dipoles more than r²SCAN's do, so it probably exaggerates differences between layers. The slab's free faces can set its gap. The melt's height is fixed by an assumed volume for each oxide, which the added thickness mostly repeats.", "note": "This is one small glass. Its step scatters from glass to glass by 0.6 to 1.2 V, depending on the layer, so only the mean of many is a prediction. A state's shares are as our DFT code divides it among the atoms, and another division would give other shares.", "caution": "Some of these results are doubtful; see the notes after them.", "zero_of_the_shifts": "The blank only adds HfO₂ to HfO₂, which should shift nothing, yet its vacuum step lies 0.26 ± 0.05 V from that of the stack with no layer, for an unknown cause. So the zero of these shifts is unsure by about that much, and those from the blank were mostly more negative than the measured ones.", "threshold_shift_of_all_cells_V": {"mean": -0.389, "standard_error": 0.071, "cells": 128, "mean_from_the_stack_with_no_layer": -0.124}, "r2SCAN": {"vacuum_step_hafnia_less_silica_eV": -1.121, "slab_gap_eV": 4.387, "highest_filled_state_shares": {"O": 0.95, "Si": 0.03, "Hf": 0.01, "Tb": 0.0, "Mg": 0.01}, "lowest_empty_state_shares": {"O": 0.4, "Si": 0.0, "Hf": 0.59, "Tb": 0.0, "Mg": 0.0}, "threshold_shift_V": -0.709, "largest_force_left_eV_per_angstrom": 0.095, "dopants": {"Mg": {"effective_coordination_number": 4.38, "oxygen_bond_angstrom": 1.985, "share_of_its_oxygens_on_Si": 0.78, "share_of_its_oxygens_on_Hf": 0.33}, "Tb": {"effective_coordination_number": 5.43, "oxygen_bond_angstrom": 2.289, "share_of_its_oxygens_on_Si": 0.23, "share_of_its_oxygens_on_Hf": 0.81}}, "Si_O_Si_bridges": 44, "oxygens_on_one_Si": 8, "O_O_bonds": 0}, "structure_from_the_learned_potentials": {"cell_angstrom": [10.5, 10.5, 29.0], "elements": "O O Si O O Si O O O O Si Si O Si O O Si Si Si O Si O O O Si Si O O O O Si Si O O O O Si O O O O O Si O Si Si O Si O O O O Si O O O O O O O O Si O Si Si Si O O Si O O O O O Hf O O O O O O Hf Hf Hf Hf O Hf Hf O O O O O O O Hf O Hf O O O O O O Hf O Hf Hf O O Hf O Hf O O O O O Hf Hf Hf O O Hf O O O Hf O O O Hf Hf O O Hf O O O O Hf Hf O O O O Tb O O O Mg O Tb O Tb O Tb O Mg O Tb Tb O", "tags": "1001110011011110011100101001010001101000000101000011000101100111111101012112212121111221111122222121122112221122212211111111222211122122121122221111111111111111111", "positions_angstrom": [[10.242, 5.678, 10.884], [4.109, 6.675, 7.504], [1.584, 4.051, 8.027], [3.631, 8.395, 12.425], [7.498, 5.441, 11.156], [1.329, 5.744, 10.578], [2.352, 7.379, 5.75], [8.678, 5.124, 7.644], [3.884, 1.428, 10.564], [8.589, 3.44, 9.674], [1.629, 8.667, 6.471], [8.993, 5.22, 11.858], [2.622, 0.396, 12.777], [1.382, 8.754, 9.63], [7.248, 2.035, 11.59], [1.655, 8.47, 8.097], [7.398, 9.168, 8.56], [5.041, 8.521, 11.487], [9.306, 10.123, 10.795], [5.124, 1.431, 12.965], [3.836, 0.393, 6.329], [2.869, 3.189, 7.559], [1.957, 10.441, 17.747], [0.127, 3.354, 7.863], [3.666, 4.488, 12.332], [7.943, 5.652, 6.28], [7.91, 9.407, 5.46], [10.421, 9.242, 10.027], [6.96, 10.434, 7.64], [1.694, 7.299, 10.293], [5.672, 6.67, 7.924], [6.789, 10.482, 6.019], [5.194, 10.15, 5.779], [2.334, 10.029, 9.894], [6.194, 8.981, 12.421], [5.534, 3.272, 6.685], [2.73, 9.371, 13.457], [0.074, 8.82, 5.983], [6.182, 8.06, 8.619], [6.534, 6.389, 6.592], [7.602, 4.289, 5.408], [2.514, 9.981, 6.077], [3.943, 3.288, 6.329], [4.782, 9.536, 10.198], [9.007, 8.393, 6.186], [6.662, 1.994, 13.136], [3.984, 0.674, 7.934], [2.973, 6.073, 6.498], [8.116, 2.613, 7.31], [3.692, 1.853, 5.575], [9.288, 3.573, 12.101], [1.721, 4.536, 9.578], [9.042, 3.619, 8.158], [3.614, 4.779, 5.675], [7.008, 1.477, 5.375], [5.265, 7.0, 10.922], [8.846, 6.849, 5.633], [2.37, 5.439, 11.823], [6.793, 3.402, 13.875], [8.65, 8.45, 7.784], [5.913, 5.393, 8.892], [3.791, 0.157, 9.54], [9.351, 9.92, 12.372], [8.659, 2.526, 10.99], [3.714, 1.507, 12.184], [5.966, 5.579, 10.573], [1.396, 8.41, 13.544], [4.936, 4.513, 11.311], [7.038, 2.917, 6.144], [7.918, 9.696, 10.002], [1.665, 5.462, 7.249], [9.59, 1.25, 10.622], [0.435, 6.082, 23.619], [6.541, 7.37, 18.356], [8.125, 4.18, 19.506], [8.075, 7.823, 21.61], [5.354, 0.828, 21.805], [3.912, 4.264, 17.608], [8.119, 2.571, 23.565], [8.444, 8.353, 14.729], [0.429, 2.582, 23.624], [2.648, 7.666, 19.502], [2.883, 0.876, 19.318], [10.21, 7.188, 14.584], [2.526, 4.231, 19.249], [0.428, 9.584, 23.625], [6.827, 4.322, 23.192], [7.916, 8.232, 19.519], [9.382, 9.621, 20.044], [3.598, 9.526, 19.893], [3.818, 5.139, 13.8], [0.559, 7.877, 16.292], [8.075, 4.32, 21.607], [8.119, 9.568, 23.571], [5.354, 4.327, 21.802], [1.577, 7.833, 23.196], [0.104, 0.83, 21.808], [0.087, 2.718, 17.244], [2.825, 7.839, 21.609], [3.968, 2.668, 19.903], [8.876, 8.335, 17.714], [8.075, 0.819, 21.612], [5.354, 7.831, 21.804], [6.562, 2.418, 16.648], [5.414, 2.728, 18.236], [0.102, 7.832, 21.809], [4.239, 2.578, 22.091], [6.825, 7.823, 23.195], [6.898, 2.338, 19.494], [0.897, 8.219, 18.822], [1.575, 0.832, 23.199], [8.124, 6.067, 23.565], [9.49, 2.577, 22.094], [9.369, 2.632, 20.04], [5.678, 2.576, 23.619], [2.87, 9.584, 23.57], [4.079, 6.015, 19.843], [6.951, 9.944, 19.211], [5.105, 6.074, 17.949], [0.22, 9.524, 17.344], [7.445, 7.645, 16.316], [8.99, 6.148, 16.008], [6.365, 9.394, 16.266], [8.315, 0.842, 19.571], [2.826, 4.33, 21.606], [2.876, 6.082, 23.56], [2.873, 2.586, 23.568], [9.492, 6.076, 22.093], [9.151, 4.088, 17.779], [6.142, 6.057, 16.135], [6.384, 4.605, 18.575], [9.488, 9.579, 22.097], [6.824, 0.822, 23.196], [4.349, 1.025, 17.922], [5.682, 6.076, 23.616], [4.242, 6.079, 22.088], [8.934, 6.116, 19.779], [0.104, 4.327, 21.808], [1.501, 5.882, 19.577], [1.522, 2.437, 18.912], [1.58, 4.33, 23.194], [4.238, 9.58, 22.095], [5.677, 9.576, 23.623], [2.825, 0.836, 21.613], [3.068, 2.976, 12.498], [7.554, 0.863, 13.955], [10.418, 6.301, 17.938], [9.458, 0.908, 17.863], [3.682, 7.561, 17.699], [10.093, 10.439, 15.569], [2.549, 6.719, 13.375], [9.197, 2.547, 15.599], [7.649, 4.217, 15.665], [9.151, 6.017, 13.222], [7.815, 0.656, 16.133], [3.408, 9.529, 14.889], [10.368, 1.39, 14.16], [1.279, 2.521, 15.546], [7.737, 9.457, 13.301], [1.253, 5.82, 14.596], [2.455, 4.345, 15.54], [4.201, 9.573, 16.823], [1.25, 4.499, 17.404]]}, "structure_after_r2SCAN": {"cell_angstrom": [10.5, 10.5, 29.0], "elements": "O O Si O O Si O O O O Si Si O Si O O Si Si Si O Si O O O Si Si O O O O Si Si O O O O Si O O O O O Si O Si Si O Si O O O O Si O O O O O O O O Si O Si Si Si O O Si O O O O O Hf O O O O O O Hf Hf Hf Hf O Hf Hf O O O O O O O Hf O Hf O O O O O O Hf O Hf Hf O O Hf O Hf O O O O O Hf Hf Hf O O Hf O O O Hf O O O Hf Hf O O Hf O O O O Hf Hf O O O O Tb O O O Mg O Tb O Tb O Tb O Mg O Tb Tb O", "tags": "1001110011011110011100101001010001101000000101000011000101100111111101012112212121111221111122222121122112221122212211111111222211122122121122221111111111111111111", "positions_angstrom": [[10.248, 5.637, 11.099], [4.109, 6.675, 7.504], [1.584, 4.051, 8.027], [3.646, 8.468, 12.337], [7.515, 5.423, 11.171], [1.288, 5.736, 10.602], [2.352, 7.379, 5.75], [8.678, 5.124, 7.644], [3.854, 1.49, 10.488], [8.56, 3.563, 9.665], [1.629, 8.667, 6.471], [8.943, 5.059, 11.931], [2.589, 0.484, 12.645], [1.371, 8.759, 9.626], [7.171, 1.994, 11.391], [1.655, 8.47, 8.097], [7.398, 9.168, 8.56], [5.082, 8.577, 11.45], [9.302, 10.213, 10.678], [5.087, 1.503, 12.885], [3.836, 0.393, 6.329], [2.869, 3.189, 7.559], [1.937, 10.736, 17.464], [0.127, 3.354, 7.863], [3.707, 4.558, 12.272], [7.943, 5.652, 6.28], [7.91, 9.407, 5.46], [10.417, 9.26, 10.03], [6.96, 10.434, 7.64], [1.595, 7.287, 10.273], [5.672, 6.67, 7.924], [6.789, 10.482, 6.019], [5.194, 10.15, 5.779], [2.346, 10.014, 9.898], [6.206, 9.104, 12.374], [5.534, 3.272, 6.685], [2.687, 9.466, 13.309], [0.074, 8.82, 5.983], [6.182, 8.06, 8.619], [6.534, 6.389, 6.592], [7.602, 4.289, 5.408], [2.514, 9.981, 6.077], [3.943, 3.288, 6.329], [4.809, 9.576, 10.153], [9.007, 8.393, 6.186], [6.607, 2.125, 12.951], [3.984, 0.674, 7.934], [2.973, 6.073, 6.498], [8.116, 2.613, 7.31], [3.692, 1.853, 5.575], [9.274, 3.38, 12.045], [1.639, 4.535, 9.583], [9.042, 3.619, 8.158], [3.614, 4.779, 5.675], [7.008, 1.477, 5.375], [5.332, 7.034, 10.938], [8.846, 6.849, 5.633], [2.434, 5.498, 11.747], [6.706, 3.606, 13.507], [8.65, 8.45, 7.784], [5.913, 5.393, 8.892], [3.788, 0.174, 9.524], [9.349, 10.301, 12.265], [8.596, 2.473, 10.833], [3.681, 1.593, 12.101], [5.996, 5.597, 10.566], [1.362, 8.502, 13.322], [4.947, 4.521, 11.234], [7.038, 2.917, 6.144], [7.905, 9.659, 10.008], [1.665, 5.462, 7.249], [9.498, 1.282, 10.222], [0.355, 6.417, 23.32], [6.413, 7.788, 18.046], [8.056, 4.522, 19.211], [7.995, 8.158, 21.312], [5.274, 1.162, 21.507], [3.881, 4.57, 17.324], [8.039, 2.906, 23.266], [8.458, 8.325, 14.297], [0.349, 2.917, 23.326], [2.606, 7.984, 19.21], [2.865, 1.189, 19.002], [10.231, 7.263, 14.402], [2.497, 4.551, 18.992], [0.348, 9.919, 23.327], [6.747, 4.657, 22.893], [7.862, 8.575, 19.16], [9.28, 9.933, 19.768], [3.597, 9.84, 19.587], [3.891, 5.267, 13.701], [0.553, 8.104, 16.011], [7.995, 4.655, 21.308], [8.039, 9.903, 23.272], [5.274, 4.662, 21.503], [1.497, 8.168, 22.898], [0.024, 1.165, 21.51], [0.041, 3.015, 17.041], [2.745, 8.174, 21.311], [3.937, 2.993, 19.616], [8.87, 8.594, 17.416], [7.995, 1.154, 21.314], [5.274, 8.166, 21.505], [6.477, 2.815, 16.333], [5.383, 3.078, 17.942], [0.022, 8.167, 21.511], [4.159, 2.913, 21.792], [6.745, 8.158, 22.896], [6.9, 2.659, 19.154], [0.846, 8.54, 18.558], [1.495, 1.167, 22.901], [8.044, 6.402, 23.266], [9.41, 2.912, 21.795], [9.344, 2.985, 19.745], [5.598, 2.911, 23.32], [2.79, 9.919, 23.271], [4.023, 6.339, 19.555], [7.064, 10.391, 18.507], [5.063, 6.388, 17.646], [0.215, 9.8, 17.031], [7.47, 7.884, 15.983], [9.009, 6.406, 15.866], [6.408, 9.62, 15.804], [8.347, 1.201, 19.291], [2.746, 4.665, 21.307], [2.795, 6.417, 23.262], [2.793, 2.92, 23.269], [9.412, 6.411, 21.794], [9.107, 4.405, 17.528], [6.164, 6.319, 15.883], [6.281, 4.966, 18.417], [9.408, 9.914, 21.798], [6.744, 1.157, 22.898], [4.342, 1.348, 17.624], [5.602, 6.411, 23.317], [4.162, 6.414, 21.789], [8.839, 6.485, 19.478], [0.024, 4.662, 21.509], [1.47, 6.202, 19.334], [1.499, 2.739, 18.677], [1.5, 4.665, 22.896], [4.158, 9.915, 21.796], [5.597, 9.91, 23.324], [2.745, 1.171, 21.314], [3.062, 3.066, 12.456], [7.55, 1.115, 13.84], [10.391, 6.589, 17.718], [9.564, 1.203, 17.639], [3.619, 7.847, 17.41], [9.844, 10.6, 15.331], [2.611, 6.838, 13.248], [9.123, 2.796, 15.427], [7.701, 4.532, 15.229], [9.002, 5.638, 13.412], [7.721, 0.961, 16.08], [3.33, 9.62, 14.754], [10.169, 1.612, 13.928], [1.184, 2.676, 15.362], [7.73, 9.721, 13.209], [1.268, 5.918, 14.381], [2.478, 4.42, 15.342], [4.308, 9.825, 16.611], [1.238, 4.767, 17.173]]}, "notes_on_the_results": {"known_limit": "Where our DFT code holds a lanthanide's 4f shell in the core, it uses pslibrary's PAW files with an added f projector. That projector was set by agreement with VASP, so a repeat in VASP isn't wholly independent. "}, "run_times": ["melt and quench of 2 cells with the learned potential PET-MAD, 64 runs (163 atoms): 2,876 to 5,284 s each on 4 vCPUs (AMD EPYC, Intel Xeon).", "r²SCAN relaxation in our DFT code, 128 runs (163 atoms): 132 to 1,214 s each on 16 vCPUs (AMD EPYC, Intel Xeon).", "HSE06 single point in our DFT code, 4 runs (163 atoms): 536 to 1,090 s each on 16 vCPUs (AMD EPYC, Intel Xeon)."]}